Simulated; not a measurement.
{"film": "amorphous WO₃", "guest": "Re", "charge": "+6", "method": "Plane-wave PAW DFT in our DFT code, at Γ, in fixed periodic cells with one added atom of the guest. Many starts were proposed by a learned potential, and r²SCAN found every structure here, with a cutoff of 330 eV, coarse grids and a held total spin. Energies are single points at those structures, with a free spin and the program's search for lower electronic states, in r²SCAN, r²SCAN+rVV10 and PBEsol at 570 eV, and in HSE06 and DD-PBE0 at 510 eV. (The cutoffs are smooth, and the program's warnings quote their upper ends, 10% higher.) Another method may prefer another site, spin or path than r²SCAN's. DD-PBE0 is PBE0 with 1/ε∞ of exact exchange, here 0.29. A full shell with a wide gap was tested for a magnetic state only in r²SCAN. There is no spin–orbit coupling, and no thermal or zero-point term. A cell's highest filled and lowest empty Kohn–Sham levels are given where they lie at the guest, shifted for its images, which can put them outside the gap.", "cells": "The film is modelled by 6 periodic cells, with no surface, which were chosen from 7 for a low energy and a wide gap. First the learned potential PET-MAD-S 1.6 quenched them from the melt at a median rate of about 70 K/ps, with springs to keep hot anions from pairing. r²SCAN, in an earlier build of our DFT code, then aged each by keeping whichever of over 100 local disturbances lowered it, and r²SCAN+rVV10 relaxed it to zero stress. The cells that are wide enough to use are open ones, with large voids and many terminal O. This record uses 2 of them.", "check_against_measurements": "This film and charge haven't been checked. In the method's main check, which it missed, singly charged ions' barriers in SiO₂ and As₂Se₃ were about a quarter too low. Six looser comparisons were from 56% too low to 31% too high, and four disputed or doubtful measurements were missed by factors of 2 to 9.", "known_errors": "Cells' barriers scatter by a median 21% of their mean. A missed chain leaves a barrier too high, and a missed site too low. Searched twice as hard from another seed, 11 barriers under 2.8 eV moved by a mean of 7% (37% at worst). Higher ones are usually too high: 11 moved by a mean of 12% (39% at worst), mostly downwards. The RPA, at r²SCAN's structures, differed from 113 full shells' barriers by a mean of 4%, and VASP's r²SCAN from 14 barriers by 1%. In cells four times as large, 9 barriers at charge +1 moved by a mean of 1.4%, and 3 other saddles weren't found again. Real films have rarer and deeper traps, and other defects, than a few small cells do.", "film_alone": {"atoms_in_a_cell": {"O": 81, "W": 27}, "density_g_per_cm3": 5.0, "gap_at_Γ_eV": {"r²SCAN": 2.71, "r²SCAN+rVV10": 2.71, "PBEsol": 2.35, "HSE06": 3.7, "DD-PBE0": 4.81}}, "definitions": "A cell's barrier is the highest top on the lowest chain of hops found that takes the guest from its lowest site to a site at least 10 Å away, and counts from the lowest site. The search, in r²SCAN, pulled the guest from the low sites in many directions, ran elastic bands between some of them, converged the saddles that mattered, and relaxed to both sides of each. The other methods were run only at the first site and r²SCAN's one or two highest tops, so they can miss their own highest. It's that atom's own barrier, with no field and no other defect. The charge is the whole cell's, and the barrier has no correction for its images. The film's strain energy is that of its atoms as they stand, with the guest taken away, over the untouched film. Its lasting change compares the last site with the first, each emptied and relaxed. Two of the film's atoms count as bonded up to 0.33 Å over their covalent radii's sum, unless both are Si, Ge, B or P and they share two or more N, O or C neighbours. A bond is listed as broken or made only if their distance also changes by over 0.5 Å, and a metal's contacts with metals, Si or Ge aren't listed.", "this_charge's_mean_energy_over_the_stablest_at_mid-gap_eV": {"r²SCAN": 0.0, "HSE06": 0.0}, "mean_barrier_eV": {"r²SCAN": 3.62, "r²SCAN+rVV10": 3.54, "PBEsol": 3.42, "HSE06": 3.81, "DD-PBE0": 3.84}, "methods_spread_percent_of_r²SCAN's": 12, "methods_agree_on_the_cells'_order": true, "rates": {"about": "log₁₀ of the rate a second of such a move, from each method's mean barrier, with an assumed prefactor of 10¹³ a second, no field, and the film and the charge unchanged. An error of 0.2 eV is 1.5 powers of ten at 400 °C.", "100 °C": {"r²SCAN": -35.9, "r²SCAN+rVV10": -34.8, "PBEsol": -33.2, "HSE06": -38.5, "DD-PBE0": -38.9, "r²SCAN's_slowest_and_fastest_cells": [-41.2, -30.5]}, "400 °C": {"r²SCAN": -14.1, "r²SCAN+rVV10": -13.5, "PBEsol": -12.6, "HSE06": -15.5, "DD-PBE0": -15.7, "r²SCAN's_slowest_and_fastest_cells": [-17.0, -11.1]}}, "by_cell": {"cell 1": {"search": "256 pulls and 8 bands met 235 sites and 6 converged saddles, in 18,162 force calls, of which the last 1,201 gained little or nothing.", "barrier_eV": {"r²SCAN": 4.01, "r²SCAN+rVV10": 4.11, "PBEsol": 3.62, "HSE06": 4.01, "DD-PBE0": 4.1}, "r²SCAN": {"lowest_site": {"film's_bonds_changed": {"broken": {"W–O": 31}, "made": {"W–O": 25}}, "neighbours_Å": "O 1.68, O 1.69, O 1.76, O 1.81", "guest's_Bader_charge_e": 2.98, "cell's_moment_μB": 1.0, "film's_strain_energy_eV": 15.82, "atoms_within_3.6_Å_of_the_guest_xyz": "O -0.71 1.09 1.06; O 1.62 0.44 -0.20; O -0.05 -1.60 0.75; O -0.86 0.11 -1.59; O -1.60 -2.48 -1.37; O 2.00 0.91 2.57; O 2.22 -1.81 1.95; W 1.21 -3.23 0.94; O -2.09 2.52 -1.49; W -2.16 1.11 -2.66"}, "highest_top": {"distance_from_the_lowest_site_Å": 9.7, "film's_bonds_changed_since_then": {"broken": {"W–O": 9}, "made": {"W–O": 10}}, "neighbours_Å": "O 1.70, O 1.70, O 1.75, O 2.08, O 2.77", "guest's_Bader_charge_e": 2.78, "cell's_moment_μB": 1.0, "film's_strain_energy_eV": 17.9, "atoms_within_3.6_Å_of_the_guest_xyz": "O 0.59 0.64 -1.46; O -1.24 1.11 0.32; O 1.15 0.82 1.03; O -0.55 -0.94 1.77; O 1.36 -2.06 -1.25"}, "hops": [{"top_eV": 3.5, "top_is": "the highest point of a pull or a band, as no saddle converged", "neighbours_at_the_top_Å": "O 1.71, O 1.77, O 1.85, O 1.93, O 2.69", "next_site_eV": 0.33, "neighbours_there_Å": "O 1.65, O 1.85, O 1.95, O 1.96, O 1.97", "guest_moves_Å": 2.5, "film's_largest_move_Å": 4.4, "lesser_sites_passed": 3}, {"top_eV": 3.82, "neighbours_at_the_top_Å": "O 1.67, O 1.81, O 1.86, O 1.88, O 2.59", "next_site_eV": 1.49, "neighbours_there_Å": "O 1.67, O 1.68, O 1.80, O 1.82", "guest_moves_Å": 3.8, "film's_largest_move_Å": 3.0, "lesser_sites_passed": 3}, {"top_eV": 3.86, "top_is": "the highest point of a pull or a band, as no saddle converged", "neighbours_at_the_top_Å": "O 1.66, O 1.78, O 1.97, O 2.01, O 2.32", "next_site_eV": 1.42, "neighbours_there_Å": "O 1.66, O 1.80, O 1.95, O 1.97, O 2.00", "guest_moves_Å": 2.4, "film's_largest_move_Å": 5.2}, {"top_eV": 3.15, "top_is": "the highest point of a pull or a band, as no saddle converged", "neighbours_at_the_top_Å": "O 1.68, O 1.73, O 1.89, O 1.93", "next_site_eV": 2.15, "neighbours_there_Å": "O 1.67, O 1.73, O 1.85, O 1.91", "guest_moves_Å": 1.0, "film's_largest_move_Å": 2.3}, {"top_eV": 3.76, "neighbours_at_the_top_Å": "O 1.67, O 1.73, O 1.75", "next_site_eV": 1.03, "neighbours_there_Å": "O 1.68, O 1.68, O 1.74, O 1.86", "guest_moves_Å": 2.6, "film's_largest_move_Å": 3.8, "lesser_sites_passed": 1}, {"top_eV": 4.01, "top_is": "the highest point of a pull or a band, as no saddle converged", "neighbours_at_the_top_Å": "O 1.70, O 1.70, O 1.75, O 2.08, O 2.77", "next_site_eV": 0.9, "neighbours_there_Å": "O 1.68, O 1.69, O 1.77, O 1.81", "guest_moves_Å": 3.3, "film's_largest_move_Å": 5.2}], "film's_bonds_changed_at_the_end": {"broken": {"W–O": 9}, "made": {"W–O": 12}}, "lasting_change_in_the_film_eV": 0.29}}, "cell 2": {"search": "231 pulls and 8 bands met 178 sites and 14 converged saddles, in 13,634 force calls, of which the last 5,282 gained little or nothing.", "barrier_eV": {"r²SCAN": 3.22, "r²SCAN+rVV10": 2.97, "PBEsol": 3.22, "HSE06": 3.61, "DD-PBE0": 3.58}, "r²SCAN": {"lowest_site": {"film's_bonds_changed": {"broken": {"W–O": 9}, "made": {"W–O": 5}}, "neighbours_Å": "O 1.68, O 1.70, O 1.90, O 1.97, O 2.05", "guest's_Bader_charge_e": 2.9, "cell's_moment_μB": 1.0, "guest's_Hirshfeld_moment_μB": 0.31, "film's_strain_energy_eV": 13.31, "atoms_within_3.6_Å_of_the_guest_xyz": "O -0.99 0.33 1.31; O 0.98 1.30 -0.50; O 0.09 -1.79 -0.62; O -1.26 0.33 -1.48; O 1.56 -0.60 1.19; O 2.23 -1.60 -2.10; W -1.20 0.65 -3.27; W 0.83 -2.90 -1.93"}, "highest_top": {"distance_from_the_lowest_site_Å": 6.9, "film's_bonds_changed_since_then": {"broken": {"W–O": 2}, "made": {"W–O": 4}}, "neighbours_Å": "O 1.67, O 1.75, O 1.99, O 2.25, O 2.28", "guest's_Bader_charge_e": 2.63, "cell's_moment_μB": 1.0, "guest's_Hirshfeld_moment_μB": 0.69, "highest_filled_level": {"over_the_film's_valence_edge_eV": 0.09, "share_on_the_guest": 0.5}, "lowest_empty_level": {"over_the_film's_valence_edge_eV": 1.49, "share_on_the_guest": 0.39}, "film's_strain_energy_eV": 12.47, "atoms_within_3.6_Å_of_the_guest_xyz": "O 1.32 0.32 0.96; O -0.59 1.56 -0.52; O -1.21 -1.52 -0.41; O -1.55 0.72 1.47; O 1.21 0.77 -1.77; O 0.32 -2.30 1.71; W -2.86 1.53 0.54; O -1.32 0.67 -2.97; W 0.55 0.71 -3.39; O 0.61 -1.22 -3.24; W -2.93 -1.95 -0.06"}, "hops": [{"top_eV": 1.74, "neighbours_at_the_top_Å": "O 1.67, O 1.68, O 1.81, O 1.88", "next_site_eV": 0.71, "neighbours_there_Å": "O 1.68, O 1.69, O 1.88, O 1.92", "guest_moves_Å": 0.5, "film's_largest_move_Å": 2.6}, {"top_eV": 1.81, "neighbours_at_the_top_Å": "O 1.67, O 1.67, O 1.81", "next_site_eV": 0.49, "neighbours_there_Å": "O 1.67, O 1.67, O 1.84, O 1.93, O 2.29, O 2.62", "guest_moves_Å": 3.9, "film's_largest_move_Å": 4.4, "lesser_sites_passed": 2}, {"top_eV": 2.5, "neighbours_at_the_top_Å": "O 1.67, O 1.67, O 1.81, O 2.73", "next_site_eV": 0.89, "neighbours_there_Å": "O 1.67, O 1.68, O 1.78, O 1.82", "guest_moves_Å": 2.9, "film's_largest_move_Å": 3.4, "lesser_sites_passed": 2}, {"top_eV": 3.22, "top_is": "the highest point of a pull or a band, as no saddle converged", "neighbours_at_the_top_Å": "O 1.67, O 1.75, O 1.99, O 2.25, O 2.28", "next_site_eV": 1.11, "neighbours_there_Å": "O 1.67, O 1.68, O 1.82, O 1.88, O 2.39", "guest_moves_Å": 2.2, "film's_largest_move_Å": 3.4, "lesser_sites_passed": 5}, {"top_eV": 2.63, "neighbours_at_the_top_Å": "O 1.67, O 1.75, O 1.91, O 2.04, O 2.11", "next_site_eV": 1.25, "neighbours_there_Å": "O 1.67, O 1.75, O 1.93, O 1.98, O 2.02", "guest_moves_Å": 2.4, "film's_largest_move_Å": 4.3}, {"top_eV": 3.11, "top_is": "the highest point of a pull or a band, as no saddle converged", "neighbours_at_the_top_Å": "O 1.67, O 1.75, O 1.90, O 2.10, O 2.33, O 2.58", "next_site_eV": 2.42, "neighbours_there_Å": "O 1.67, O 1.77, O 1.89, O 1.98, O 2.10", "guest_moves_Å": 1.1, "film's_largest_move_Å": 1.2}], "film's_bonds_changed_at_the_end": {"broken": {"W–O": 2}, "made": {"W–O": 3}}, "lasting_change_in_the_film_eV": -2.8}}}, "doubts": ["Some of these results are doubtful; see the notes after them."], "notes_on_the_results": {"doubts": ["At the lowest site in cell 1, in r²SCAN, r²SCAN+rVV10, PBEsol, HSE06 and DD-PBE0, an electron lies in the film, away from the guest.", "At the highest top in cell 1, in r²SCAN, r²SCAN+rVV10, PBEsol, HSE06 and DD-PBE0, an electron lies in the film, away from the guest.", "The highest top in cell 1 is the highest point of a pull or a band, as no saddle converged, so it's rough, and more often too high than too low.", "In cell 1 the guest leaves the film damaged, so a lower way probably exists, which may be a collective one.", "The search in cell 1 was still finding lower chains or sites near its end.", "The highest top in cell 2 is the highest point of a pull or a band, as no saddle converged, so it's rough, and more often too high than too low.", "In cell 2 the guest leaves the film damaged, so a lower way probably exists, which may be a collective one."]}, "run_times": ["further relaxations at one charge, in r²SCAN at the searches' cutoff, in our DFT code, 2 runs (109 atoms): 381 to 400 s each on one H100.", "a stretch of the search for hops, in r²SCAN at the searches' cutoff, in our DFT code, 4 runs (109 atoms): 712 to 3,528 s each on one H100.", "searches for saddles and their ends with a learned potential, and not DFT, 4 runs (109 atoms): 617 to 877 s each on one shared H100.", "single points in r²SCAN, with the search for lower states, in our DFT code, 8 runs (108 to 109 atoms): 950 to 4,597 s each on 8 vCPUs (AMD EPYC 9755).", "single points in r²SCAN, then r²SCAN+rVV10, then PBEsol, with the search for lower states, in our DFT code, 6 runs (109 atoms): 331 to 873 s each on 8 vCPUs (AMD EPYC 9755).", "single points in HSE06, then DD-PBE0, with the search for lower states, in our DFT code, 6 runs (109 atoms): 33 to 52 s each on one H100.", "relaxations of the film with the guest taken out, in r²SCAN at the searches' cutoff, in our DFT code, 2 runs (108 atoms): 1,309 to 2,760 s each on 4 vCPUs (AMD EPYC 9755)."]}